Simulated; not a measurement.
{"formula": "PdSc3O6", "space_group": "R-3", "property": "refractive index and optical absorption", "method": {"name": "r²SCAN by independent particles, moved to HSE06's gap, without excitons, local fields, phonons or spin–orbit coupling", "program": "dft", "known_error": "We have no test on magnets, and in our tests on 54 other crystals with direct gaps over 1.2 eV, it missed the refractive index measured below the gap by 3% on average."}, "notes": ["In a magnet one shift for all transitions is crude, and those within an ion's own shell, which colour many such crystals, are missing.", "The onsets share the error of HSE06's gap. In our one test on a magnet of a 4d or 5d metal HSE06's gap was about 2 eV wider than the measured one, and in 44 magnetic insulators of 3d metals it missed by 0.7 eV on average.", "The remaining notes are on the crystal's structure and ground state.", "r²SCAN can choose the wrong magnetic order, or give one to a crystal that really has none."], "caution": "The crystal's structure or ground state is in some doubt; see the notes after the results.", "structure": {"cell": {"a": 8.926, "c": 10.375}, "sites": [["Pd", "3a", 0, 0, 0], ["Pd", "3b", 0, 0, 0.5], ["Sc", "18f", 0.0453, 0.2681, 0.2072], ["O", "18f", 0.0229, 0.2323, 0.4012], ["O", "18f", 0.0301, 0.1833, 0.8747]], "relaxed_in": "r²SCAN", "starting_structure": "a calculated one from the Alexandria database"}, "values": {"refractive_index_at_long_wavelengths": 2.22, "electronic_permittivity": 4.93, "refractive_index_at_589_nm": 2.36, "refractive_index_at_589_nm_by_polarisation": {"across c": 2.35, "along c": 2.38}, "birefringence_at_long_wavelengths": 0.055, "birefringence_at_589_nm": 0.036, "abbe_number": null, "onset_of_direct_absorption_at_1_per_μm_eV": 2.5, "onset_above_band_gap_eV": 0.01, "onset_of_direct_absorption_at_10_per_μm_eV": 2.55, "direct_absorption_at_589_nm_per_μm": 0, "efficiency_of_an_ideal_solar_cell_0.5_μm_thick_by_direct_absorption_percent": 8.8}, "ground_state": {"method": "r²SCAN", "program": "dft", "energy_above_hull_meV_per_atom": 71, "magnetic_order": "antiferromagnetic"}, "notes_on_the_results": {"notes": ["Every transition is moved up by 1.22 eV, which makes the least direct gap 2.50 eV, as in HSE06. That is also its band gap, to within 0.02 eV.", "The transition across r²SCAN's least direct gap is weak: its Kane energy 2|p|²/m is 0.05 eV, as a mean over polarisations (0.06 across c and 0.01 along c). That is summed over the 2 transitions within about 0.03 eV of the lowest. The first transition at that point whose mean Kane energy is 1 eV or more lies 2.21 eV higher. But absorption is strong just above that gap, so the transition across the least direct gap doesn't describe the edge.", "The polarisations' onsets lie close together: their spread, from where one reaches 1 per μm to where all do, is 0.02 eV.", "Up to 9 eV, the mean ε₂, smoothed by 0.1 eV, has peaks of 1.9 at 2.6 eV, 5.5 at 4.9 eV and 5.7 at 7.4 eV.", "The mean index rises by 0.4690 from 656 to 486 nm, for an Abbe number of 2.9, which doesn't count, since the crystal absorbs at or near those wavelengths.", "Sunlight (AM1.5G) offers 6.4 mA/cm² above the band gap of 2.49 eV, of which a film 500 nm thick on a mirror, with no reflection at its front, absorbs 4.4. With only the radiative loss of a perfect absorber with that gap, a film's efficiency would be 8.8%.", "The remaining notes are on the crystal's structure and ground state.", "Without a U, the gap in r²SCAN of a compound with moments on an open d shell can be several times too narrow."]}, "run_times": {"this_property": ["HSE06 single point with band energies (40 atoms, 16 k-points, bands at 3 k-points, spin-polarised): 81 s on 32 vCPUs (AMD EPYC).", "r²SCAN single point with independent-particle optics (40 atoms, 98 k-points, 362 bands, k·p interpolation between the k-points, spin-polarised): 1.8 min on 16 vCPUs (AMD EPYC).", "r²SCAN single point with independent-particle optics (40 atoms, 98 k-points, 1 k-point for the optics, 130 empty bands, spin-polarised): 46 s on 16 vCPUs (AMD EPYC).", "Together these used 84 vCPU-minutes."]}}